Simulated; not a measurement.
{"formula": "Ba2Pd3CuSb4", "space_group": "P-4m2", "property": "optical response and colour of a metal", "method": {"name": "r²SCAN", "program": "dft", "known_error": "In our tests on 21 metals, its reflectance near 633 nm missed the measured one by 4 percentage points in the median, but by 19 to 28 in copper, TiN and AuAl₂, and in an earlier test by 38 in VN."}, "notes": ["The spectrum is that of independent particles, without local fields or spin–orbit coupling. The free electrons' damping isn't calculated, but taken as 0.1 eV. The transitions between bands are smeared by 0.1 eV, and their lifetimes, which would smooth peaks and dips, are left out.", "A reflectance is a flat surface's at normal incidence, and the colour is that of its mirror reflection in daylight. They and ε are means over polarisations. The film is free-standing and has that mean ε, and the sunlight is AM1.5G. The sphere is far smaller than the wavelength, and a value for a range is a mean over photon energy. The dip is the lowest clear local minimum from 390 to 750 nm, and its place is only rough.", "The lowest plasmon is taken as the first energy at which ε₁ rises through zero with an ε₂ under 2, or under 5 if that zero is sharp. The strongest peak of energy loss can lie far higher. Over 8 eV ε₁ often grazes zero, so the plasmon can be many eV wide, and another zero could have counted. Its energy hasn't been tested against measurement."], "values": {"unscreened_plasma_energy_of_free_electrons_eV": 3.99, "least_unscreened_plasma_energy_over_polarisations_eV": 2.77, "polarisation_of_plasmon_and_onset": "across c", "lowest_plasmon_eV": 11.99, "interband_onset_eV": null, "reflectance_percent": {"450 nm": 34, "550 nm": 30, "633 nm": 49, "650 nm": 50}, "permittivity_at_633_nm": {"ε1": -3.3, "ε2": 7.2}, "dip_in_reflectance": {"wavelength_nm": 510, "reflectance_percent": 26}, "interband_ε2": {"0.5 eV": 53, "0.75 eV": 33, "1 eV": 24, "1.25 eV": 17, "1.5 eV": 10, "2 eV": 6.5, "3 eV": 9.6, "5 eV": 7.8}, "plasmonic_quality_−ε1/ε2_at_633_nm": 0.46, "colour_CIELAB": {"L*": 65, "a*": 18, "b*": 0, "C*": 18}, "sunlight_absorbed_by_an_opaque_piece_percent": 45, "daylight_through_a_10_nm_film_percent": 56, "width_of_hyperbolic_range_eV": 0.0, "absorption_of_a_small_sphere_in_water_um2_per_um3": {"400 to 700 nm": 23, "700 to 1350 nm": 8.9}, "mean_interband_ε2_from_800_to_2500_nm": 26}, "structure": {"cell": {"a": 4.744, "c": 10.832}, "sites": [["Ba", "2g", 0, 0.5, 0.2423], ["Pd", "1a", 0, 0, 0], ["Pd", "2g", 0, 0.5, 0.6235], ["Cu", "1b", 0.5, 0.5, 0], ["Sb", "1c", 0.5, 0.5, 0.5], ["Sb", "1d", 0, 0, 0.5], ["Sb", "2g", 0, 0.5, 0.8769]], "relaxed_in": "r²SCAN", "starting_structure": "a calculated one from the Alexandria database"}, "ground_state": {"method": "r²SCAN", "program": "dft", "energy_above_hull_meV_per_atom": 6, "magnetic_order": "none"}, "notes_on_the_results": {"notes": ["The free electrons' plasma energy is 3.99 eV (4.5 across c and 2.8 along c). The plasmon is given for light polarised across c, where the crystal conducts best. That polarisation's ε₁ first rises through zero at 2.26 eV, but with an ε₂ of 6.2 that is too damped to count as a plasmon. The lowest zero that is sharp, or has little loss, is the plasmon at 11.99 eV.", "Up to 8 eV, the mean ε₂ of the transitions between bands has a local peak of 9.6 at 3.1 eV. For light polarised across c, the ε₂ of the transitions between bands is already over 1 at 0.3 eV, the lowest energy that is looked at, so no onset is given. A clear window, in which it stays under 1 just above the plasmon, is looked for only where the plasmon lies under 5 eV.", "At 633 nm, by axis, ε is −4.1 + 7.7i across c and −1.7 + 6.1i along c. Depending on the polarisation, it reflects 52% across c and 41% along c, a contrast of 11 points.", "Between 0.5 and 5 eV, a small sphere of it in water absorbs with its most prominent peak at 2.09 eV, where its cross-section for each volume is 32 μm² per μm³ and ε is −2.4 + 6.5i for the polarisation that absorbs most. By 5 eV that cross-section has risen further, to 57. The sphere's plasmon needs ε₁ near −3.5 and a small ε₂.", "From 6.06 eV to 6.32 eV, ε₁ is negative for one polarisation and positive for another, and that is the widest of several such stretches. But to count as hyperbolic it has to be larger in size than ε₂ in both, and no such range is 0.05 eV wide. Within that stretch it comes nearest at 6.20 eV, where ε is −0.93 + 5.8i across c and 0.36 + 5.8i along c."]}, "run_times": {"this_property": ["r²SCAN single point with independent-particle optics (10 atoms, 256 k-points, 128-point k-mesh for the optics, 171 bands, k·p interpolation between the k-points): 2.4 min on 4 vCPUs (AMD EPYC)."]}}